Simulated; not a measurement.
{"formula": "ZrTe3O8", "space_group": "Ia-3", "property": "electronic permittivity and Born charges", "method": {"name": "HSE06 perturbation theory, with the ions held, on the structure from r²SCAN", "program": "dft", "known_error": "In our tests of HSE06 on 19 crystals without moments, the electronic permittivity was typically 2% from the measured one, and at worst 35% too low."}, "notes": ["The indices and the reflectance, at normal incidence, hold well below the gap and above the vibrations, and the polarisability is by Clausius and Mossotti's relation.", "Tensors have x along a and y in the plane of a and b, and a Born tensor is that of the atom at its site's listed position, with a row for each direction of the field. An element's sites are numbered in the structure's order.", "The values leave out spin–orbit coupling.", "The remaining notes are on the crystal's structure and ground state.", "The gap in r²SCAN is typically 20 to 30% too narrow, by our tests.", "With spin–orbit coupling a gap in r²SCAN is usually too narrow, so it needn't be nearer the real one than the gap without."], "caution": "Some of these results are doubtful; see the notes after them.", "values": {"electronic_permittivity": 4.1, "refractive_index": 2.02, "principal_refractive_indices": [2.024, 2.024, 2.024], "birefringence": 0.0, "reflectance_below_the_gap": 0.115, "electronic_polarisability_Å3_per_formula_unit": 22.4, "electronic_permittivity_tensor": [[4.1, 0, 0], [0, 4.1, 0], [0, 0, 4.1]], "born_charges_e": [{"site": "Zr", "mean": 6.02, "tensor": [[6.02, 0.93, -0.2], [-0.2, 6.02, 0.93], [0.93, -0.2, 6.02]]}, {"site": "Te", "mean": 4.27, "tensor": [[2.73, 0, 0], [0, 5.13, -1.05], [0, -1.99, 4.94]]}, {"site": "O1", "mean": -2.63, "tensor": [[-2.63, 0.24, 1.42], [1.42, -2.63, 0.24], [0.24, 1.42, -2.63]]}, {"site": "O2", "mean": -2.26, "tensor": [[-1.71, -0.05, 0.28], [-0.51, -3.21, -1.61], [-0.05, -0.96, -1.86]]}]}, "structure": {"cell": {"a": 11.391}, "sites": [["Zr", "8a", 0, 0, 0], ["Te", "24d", 0.203, 0, 0.25], ["O", "16c", 0.1667, 0.1667, 0.1667], ["O", "48e", 0.0637, 0.1394, 0.5996]], "relaxed_in": "r²SCAN", "starting_structure": "a measured one from the Crystallography Open Database"}, "ground_state": {"method": "r²SCAN", "program": "dft", "energy_above_hull_meV_per_atom": 0, "magnetic_order": "none"}, "notes_on_the_results": {"notes": ["The structure's stability wasn't tested in HSE06. In r²SCAN a vibration at Γ is imaginary, at 74i cm⁻¹.", "The remaining notes are on the crystal's structure and ground state.", "The ground state's band edges weren't searched for again with spin–orbit coupling, so its gap with that may be too wide."]}, "run_times": {"this_property": ["HSE06 single point (48 atoms, 2×2×2 k-mesh): 35 s on 16 vCPUs (AMD EPYC).", "HSE06 DFPT permittivity and Born charges with their ground state (48 atoms, 2×2×2 k-mesh): 8.0 min on 32 vCPUs (AMD EPYC).", "Together these used 4.4 vCPU-hours."]}}